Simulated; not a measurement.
{"formula": "Tl3CaMn2Cl9", "space_group": "P-3m1", "property": "electric field gradients and quadrupole couplings", "method": {"name": "r²SCAN+U+rVV10 (U = 1.7 eV on Mn)", "program": "dft", "known_error": "In our tests on 74 crystals, none a known magnet or with a U, 83 quadrupole couplings lay typically 10% from the measured ones, but small ones can be far off, and in four salts with nearly degenerate d orbitals Fe's Mössbauer splittings were mostly 1.6 to 3 times too large."}, "notes": ["The gradients are for atoms at rest. Vzz is the tensor's principal value of largest size. A coupling is the size of eQVzz/h, for the isotope's tabulated quadrupole moment Q (Stone, IAEA, INDC(NDS)-0833, 2021). A site's number counts its element's sites in the structure's order.", "Spin–orbit coupling is left out, which can move the gradients at and beside Tl. In our tests it moved some heavy elements' by next to nothing, and Bi's in Bi₂Se₃ by over half.", "We haven't compared a gradient at Tl1 and Tl2 with measurement, so the known error doesn't cover it.", "The gradients are those of the magnetic state, whose order, uneven filling of the orbitals or slight distortion can give a site a gradient or an asymmetry that the structure's symmetry forbids. Where it makes a site's atoms differ, the largest is given. An NQR line leaves out the hyperfine field of that order, which would split it.", "The remaining notes are on the crystal's structure and ground state.", "In our tests on five chlorides and bromides, the gap in r²SCAN with a U was up to 1.5 eV too narrow.", "With spin–orbit coupling a gap in r²SCAN+U+rVV10 is usually too narrow, so it needn't be nearer the real one than the gap without.", "r²SCAN+U+rVV10 can choose the wrong magnetic order, or give one to a crystal that really has none."], "caution": "The crystal's structure or ground state is in some doubt; see the notes after the results.", "structure": {"cell": {"a": 7.179, "c": 8.884}, "sites": [["Tl", "1a", 0, 0, 0], ["Tl", "2d", "1/3", "2/3", 0.3125], ["Ca", "1b", 0, 0, 0.5], ["Mn", "2d", "1/3", "2/3", 0.8383], ["Cl", "3e", 0.5, 0, 0], ["Cl", "6i", 0.1705, 0.8295, 0.6781]], "relaxed_in": "r²SCAN+U+rVV10 (U = 1.7 eV on Mn)", "starting_structure": "a calculated one from the Alexandria database"}, "values": {"sites": {"Tl1": {"Vzz_1e21_V_per_m2": -0.83, "asymmetry": 0.0}, "Tl2": {"Vzz_1e21_V_per_m2": 0.45, "asymmetry": 0.0}, "Ca": {"Vzz_1e21_V_per_m2": -0.48, "asymmetry": 0.0, "isotope": "43Ca", "quadrupole_coupling_size_MHz": 0.477, "highest_NQR_line_MHz": 0.102}, "Mn": {"Vzz_1e21_V_per_m2": 0.178, "asymmetry": 0.0, "isotope": "55Mn", "quadrupole_coupling_size_MHz": 1.42, "highest_NQR_line_MHz": 0.426}, "Cl1": {"Vzz_1e21_V_per_m2": 7.95, "asymmetry": 0.16, "Vzz_axis": "towards a neighbouring Mn", "isotope": "35Cl", "quadrupole_coupling_size_MHz": 15.7, "highest_NQR_line_MHz": 7.89}, "Cl2": {"Vzz_1e21_V_per_m2": 5.24, "asymmetry": 0.14, "Vzz_axis": "along its bonds to Ca and Mn", "isotope": "35Cl", "quadrupole_coupling_size_MHz": 10.4, "highest_NQR_line_MHz": 5.2}}}, "ground_state": {"method": "r²SCAN+U+rVV10", "program": "dft", "energy_above_hull_meV_per_atom": 31, "magnetic_order": "antiferromagnetic"}, "notes_on_the_results": {"notes": ["By Löwdin's projections, Cl1's p orbital along the axis of Vzz holds 1.82 electrons, and the two across it 1.89 each on average; Cl2's p orbital along the axis of Vzz holds 1.81 electrons, and the two across it 1.88 each on average. These counts move charge from anions to cations, so they compare only between sites with like neighbours, and to about 0.03 electron. In our tests an imbalance of under 0.2 electron followed the gradient poorly.", "The remaining notes are on the crystal's structure and ground state.", "In rougher runs, whose k-points may differ, another magnetic order lies only 0.3 meV per Mn above the one that is given, and has a gap in r²SCAN+U+rVV10 that is about 0.3 eV narrower."]}, "run_times": {"this_property": ["r²SCAN+U+rVV10 single point with electric field gradients (15 atoms, 135 k-points, spin-polarised): 16 s on 16 vCPUs (AMD EPYC).", "r²SCAN+U+rVV10 single point (15 atoms, 135 k-points, spin-polarised): 33 s on 16 vCPUs (Intel Xeon).", "Together these used 13 vCPU-minutes."]}}